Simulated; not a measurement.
{"formula": "NiPd2F8", "space_group": "C2/m", "property": "effective masses", "method": {"name": "r²SCAN+U without spin–orbit coupling or phonons, as the bare bands' conductivity masses, averaged over each edge's carriers at 300 K", "program": "The DFT code and BoltzTraP2 26.3.1"}, "notes": ["A carrier's mass is the harmonic mean over directions.", "The distance to the next band is the least at one k-point, among the states within 0.1 eV of the edge.", "The masses are averaged over magnetic domains.", "The moments are held in their order, which a real crystal may have lost at 300 K. Another order, even of nearly the same energy, can halve or double a heavy mass.", "These masses can depend strongly on the U, and with the same U two codes differed by a quarter in one of our tests. Real carriers in such a crystal may hop as small polarons, which are left out.", "The remaining notes are on the crystal's structure and ground state.", "r²SCAN+U can choose the wrong magnetic order, or give one to a crystal that really has none."], "caution": "Some of these results are doubtful; see the notes after them.", "values": {"electron_mass_mₑ": 2.1, "electron_masses_by_direction_mₑ": {"along c": 0.76, "normal to the bc plane": 8.5, "along b": 41}, "electron_density_of_states_mass_mₑ": 5.7, "effective_density_of_conduction_states_at_300_K_per_cm3": 3.4e+20, "distance_to_the_next_conduction_band_of_its_spin_eV": 0.09, "hole_mass_mₑ": 4.7, "hole_masses_by_direction_mₑ": {"normal to the ab plane": 2.0, "along a": 11, "along b": 21}, "hole_density_of_states_mass_mₑ": 8.3, "effective_density_of_valence_states_at_300_K_per_cm3": 5.9e+20, "distance_to_the_next_valence_band_of_its_spin_eV": 0.0}, "structure": {"cell": {"a": 9.021, "b": 6.589, "c": 4.544, "beta": 93.46}, "sites": [["Ni", "2a", 0, 0, 0], ["Pd", "4i", 0.375, 0, 0.7515], ["F", "4i", 0.1608, 0, 0.7329], ["F", "4i", 0.4037, 0, 0.2492], ["F", "8j", 0.1205, 0.2059, 0.2384]], "relaxed_in": "r²SCAN+U (U = 2.4 eV on Ni)", "starting_structure": "a calculated one from the Alexandria database"}, "ground_state": {"method": "r²SCAN+U", "program": "dft", "energy_above_hull_meV_per_atom": 76, "magnetic_order": "antiferromagnetic"}, "notes_on_the_results": {"notes": ["HSE06 puts a band edge in another valley, so the masses may differ from these.", "The gap of these bands, 1.22 eV, is well under HSE06's, 2.60, but HSE06 can overstate the gaps of such compounds, so either may be the nearer.", "The magnetic cell is twice as large as the crystal's primitive cell. That folds the bands, so the next band can be the same one, brought from another wavevector.", "A check of the slopes at some points suggests that the interpolation makes the holes about 8% too heavy.", "The remaining notes are on the crystal's structure and ground state.", "The crystal has moments on Pd, which has no U, and in our tests on such compounds the gap in r²SCAN+U was typically a third of HSE06's."], "on_the_method": {"known_error": "We have no test on magnets or on bands as narrow as its holes', whose masses depend strongly on the functional and the U, and whose real carriers often hop as small polarons."}}, "run_times": {"this_property": ["r²SCAN+U single point with band energies, 6 runs (22 atoms, 168 k-points, spin-polarised): from 39 s (bands at 2 k-points) to 91 s (bands at 320 k-points) on 16 vCPUs (AMD EPYC), summing to 6.1 min.", "BoltzTraP2, band interpolation and Boltzmann transport (22 atoms, 24 bands, 618 irreducible k-points): 18 s on 4 vCPUs (AMD EPYC).", "Together these used 99 vCPU-minutes."]}}